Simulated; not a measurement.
{"step": "Al(CH3)* → Al* + CH3*", "face": "Al₃Sc(111)", "about": "Part of a network of reactions for the thermal atomic layer deposition of Al3Sc on itself. The slab was cut from the crystal at rev-vdW-DF2's lattice (a = 4.094 Å), and is 7.3 Å thick, with its lowest 50% of atoms held and Al and Sc outermost. In rev-vdW-DF2 it had the lowest surface energy of 9 endings of 5 low-index faces that aren't polar, each in its smallest cell, at chemical potentials midway between those of the film's equilibria with its two neighbouring solids. In rev-vdW-DF2's tests of this slab with Cl, CO and an adatom, a finer k-mesh than the energies' moved an energy of adsorption by up to 0.03 eV (2.3%), a wider cell (where the site was the same) by 0.04 eV (2.8%), and more held layers by 0.11 eV (7.6%), where the percentages are of those energies' mean size.", "method": "Plane-wave PAW DFT in our DFT code. rev-vdW-DF2 made the structures and vibrations, from starts that learned potentials proposed, and r²SCAN+rVV10, optB88-vdW and RPBE are single points on those structures. optB88-vdW is close kin to rev-vdW-DF2, so their agreement shows little, and RPBE has no dispersion, so it binds large fragments too weakly. A star marks what is adsorbed. Each fragment is alone in its cell on a clean face, where a film that grows is crowded and rough. Energies are electronic, with no zero-point energy unless they say so. The slab is Al48Sc16, with its lowest 32 atoms held, in a cell of 1.16 nm² by 25 Å, with a dipole correction. Its k-mesh is 2×2 shifted for structures and 3×3 shifted for energies, which are extrapolated from a Gaussian smearing of 0.2 eV. Each energy had a search for lower electronic states. rev-vdW-DF2's also tested for a magnet, and the other methods have spin only where it found one. Wavenumbers are with the slab held still, so by the reduced mass the stretch of a bond to one of its atoms is too low, by up to about half where that atom is much the lighter. Reactants and products are each at their lowest found, and apart, from runs that aren't among those timed here. Atoms count as bonded within 1.22 times the sum of their covalent radii plus 0.1 Å, and hollows of different stacking aren't told apart.", "search": "The learned potential PET-MAD began 18 scans and 40 guesses with the bonds half made, and refined the lowest, which it also tried at 24 other places. Another learned potential climbed from 32 copies of the lowest tops. DFT tried 3 of the lowest paths, and a lower one may exist. Moves between sites and conformers are taken to be faster than the step. One calculator jumped between all these structures, which is the likely cause of any warning on its trajectory's energy.", "known_errors": ["Against 15 barriers of small molecules on Ru, Rh, Ir and NiAl, derived from measurements (three are those of functionals that match molecular beams, one of them RPBE), the mean absolute error was 0.41 eV (46% of the mean size) in rev-vdW-DF2, 0.50 (55%) in r²SCAN+rVV10, 0.35 (39%) in optB88-vdW and 0.16 (18%) in RPBE. On average rev-vdW-DF2 put the 7 from the gas 0.56 eV (77%) too low, the 5 splittings on the surface 0.29 eV (31%) too low and the 3 recombinations 0.28 eV (22%) too high. In rev-vdW-DF2, 29 differences between them of over 0.2 eV (0.87 on average) were 58% off, and 86% had the right sign. So rev-vdW-DF2 missed our pass mark (0.2 eV and 25%, with differences under 50% off and 85% right in sign). RPBE met it. Trends between faces are barely tested. No measured case had a halogen, a precursor or a large ligand, or was on Mo or a silicide.", "In all 26 whole reactions that were checked against tabulated enthalpies (of metal halides, carbonyls and RuO₄), all four methods put the way from the gaseous precursor to the film too far uphill, by a mean 1.6 to 1.9 eV a molecule (47% to 57% of the mean size). Their spread doesn't show this error, and how it's shared among the steps is unknown.", "A random 162 steps were searched again on PET-MAD alone, about three times as hard and from another seed. In rev-vdW-DF2 its top was over 0.1 eV lower (about 14% of a typical barrier) in 24, and that much higher in 11. Only 10 of the lower ones were converged saddles that lead to the products, and those were at most 0.5 eV lower.", "As a test of the program alone, VASP made r²SCAN+rVV10 single points on the same structures for 1099 steps of smaller fragments without spin. Its barriers differed from our DFT code's by a mean 0.004 eV (0.6% of their mean size), and by at most 0.03."], "outcome": "The top is a saddle that was converged on DFT's forces, with a negative curvature along its mode. DFT relaxations from its two sides gave the structures before and after it. Those could stop at 0.05 eV/Å, so either may be a shelf and no true minimum.", "top_above_the_reactants_eV": {"rev-vdW-DF2": 1.21, "r²SCAN+rVV10": 1.36, "optB88-vdW": 1.19, "RPBE": 1.39, "range": "0.20 eV, 16% of their mean size (0.17 eV without RPBE)"}, "reaction_energy_eV": {"rev-vdW-DF2": 0.27, "r²SCAN+rVV10": 0.29, "optB88-vdW": 0.29, "RPBE": 0.53, "range": "0.26 eV, 75% of their mean size (0.02 eV without RPBE)", "signs": "agree"}, "rates": {"about": "By transition-state theory, at kT/h over the highest in free energy of the top and the two sides, with no tunnelling, diffusion or count of equivalent paths. Where two fragments meet, a constant is per site, and is to be multiplied by both coverages. The adsorbate's atoms vibrate harmonically on a rigid slab, with imaginary modes and those under 50 cm⁻¹ raised to that, which understates the entropy of what is loosely bound.", "°C": [200, 300, 400], "forward": {"rev-vdW-DF2_zero_point_change_to_the_top_eV": -0.09, "rev-vdW-DF2_prefactor_over_the_top_at_300_°C_per_s": "8.9e+12", "log10_rate_constant_per_s": {"rev-vdW-DF2": [1.0, 3.2, 4.7], "r²SCAN+rVV10": [-0.7, 1.8, 3.5], "optB88-vdW": [1.2, 3.3, 4.8], "RPBE": [-0.9, 1.6, 3.3], "range": [2.1, 1.7, 1.5], "range_without_RPBE": [1.9, 1.5, 1.3]}}, "backward": {"rev-vdW-DF2_zero_point_change_to_the_top_eV": -0.08, "rev-vdW-DF2_prefactor_over_the_top_at_300_°C_per_s": "9.3e+13", "log10_rate_constant_per_s": {"rev-vdW-DF2": [4.8, 6.4, 7.6], "r²SCAN+rVV10": [3.3, 5.3, 6.6], "optB88-vdW": [5.1, 6.7, 7.9], "RPBE": [5.6, 7.2, 8.3], "range": [2.3, 1.9, 1.7], "range_without_RPBE": [1.8, 1.4, 1.3]}}}, "in_rev-vdW-DF2": {"apart": {"Al(CH3)*": "Al to 3 Al", "Al*": "Al to 3 Al", "CH3*": "C to 1 Al and 1 Sc; H to 1 Sc"}, "along_the_path": {"before": {"eV_against_the_top_on_the_structures_mesh": -1.22, "parting_Al1–C2_Å": 1.97, "bonded": "Al to 3 Al"}, "top": {"eV_against_the_top_on_the_structures_mesh": 0.0, "parting_Al1–C2_Å": 3.01, "bonded": "Al to 3 Al and 1 Sc; C to 1 Sc"}, "after": {"eV_against_the_top_on_the_structures_mesh": -0.87, "parting_Al1–C2_Å": 4.92, "bonded": "Al to 3 Al; C to 1 Al and 1 Sc; H to 1 Sc"}}, "at_the_top": {"bonds_to_the_slab_Å": {"Al1–Al(s)": [2.58, 2.59, 2.7], "Al1–Sc(s)": [3.32], "C2–Sc(s)": [2.24]}, "own_bonds_Å": {"C2–H3": 1.1, "C2–H4": 1.11, "C2–H5": 1.11}, "bader_charge_e": -0.41, "bader_charges_e": {"Al1": 0.18, "C2": -0.52, "H3": -0.03, "H4": -0.02, "H5": -0.03}, "work_function_eV": {"clean": 4.43, "with_it": 4.46}, "d_band_centre_of_the_bonded_atoms_when_clean_eV": 1.95, "largest_move_of_a_slab_atom_Å": 0.47, "wavenumbers_cm-1": "130i 85i 74 128 190 211 236 257 415 1064 1341 1360 2844 2915 2987", "structure_Å": "Al1 0.00 0.00 1.67; C2 -0.03 2.89 2.50; H3 -0.02 2.14 3.31; H4 0.84 3.55 2.68; H5 -0.95 3.49 2.64; Sc(s) -0.02 3.01 0.26; Al(s) -0.03 -2.08 -0.05; Al(s) -1.70 0.67 -0.17; Al(s) 1.65 0.68 -0.19"}}, "doubts": ["Some of these results are doubtful; see the notes after them."], "notes_on_the_results": {"doubts": ["The top has a second imaginary mode, of 85i cm⁻¹, so a lower structure may lie near."]}, "run_times": ["a search for a fragment's poses with the learned potential PET-MAD (69 atoms): 233 s on 16 vCPUs (AMD EPYC).", "a search for a step's saddles with the learned potential PET-MAD (69 atoms): 536 s on 16 vCPUs (AMD EPYC).", "rev-vdW-DF2 search for a saddle and its ends in our DFT code, with the learned potential PET-MAD choosing the steps, 2 runs (69 atoms): 555 to 860 s each on 16 vCPUs (AMD EPYC).", "rev-vdW-DF2 relaxation of a slab in our DFT code (64 atoms): 17 s on 16 vCPUs (AMD EPYC).", "rev-vdW-DF2 single point on a slab in our DFT code, with a search for lower electronic states, 3 runs (64 to 69 atoms): 14 to 221 s each on 16 vCPUs (AMD EPYC).", "r²SCAN+rVV10 single point on a slab in our DFT code, with a search for lower electronic states, 2 runs (64 to 69 atoms): 59 to 128 s each on 16 vCPUs (AMD EPYC).", "optB88-vdW single point on a slab in our DFT code, with a search for lower electronic states, 2 runs (64 to 69 atoms): 23 to 46 s each on 16 vCPUs (AMD EPYC).", "RPBE single point on a slab in our DFT code, with a search for lower electronic states, 2 runs (64 to 69 atoms): 12 to 31 s each on 16 vCPUs (AMD EPYC).", "searches for saddles and their ends with a learned potential, and not DFT (69 atoms): 18 s on one shared H100.", "rev-vdW-DF2 force constants of an adsorbate by finite differences in our DFT code (69 atoms): 369 s on 16 vCPUs (AMD EPYC)."]}